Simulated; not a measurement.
{"formula": "Hf2ZrTi3N6", "space_group": "C2/m", "property": "relaxed structure and formation energy", "method": {"name": "r²SCAN", "program": "dft", "known_error": "On compounds other than oxides and halides in our tests, it missed measured formation enthalpies by 0.06 eV per atom and volumes by 1.6% on average. Its competing phases and elements may have used any of our builds. Put on one zero, their energies agreed within 0.13 meV per atom in nine of ten, but about one magnetic run in fifty ended in another state."}, "notes": ["A learned potential took the relaxation's first steps, and DFT finished it. No distortion of lower symmetry was looked for, except any that an order of spins or orbitals brings, so the crystal may be unstable against one.", "The values with spin–orbit coupling rest on a further run, with no atom moved. All the others leave it out.", "The hull is built from a list of measured and predicted phases of these elements, in the same method. Most of those were relaxed by a learned potential and then loosely by DFT, which in a few left the potential's cell as it was.", "In our tests the cohesive energies of 22 transition metals missed by 0.4 eV per atom on average, and a compound carries its elements' errors in proportion.", "The states at the Fermi level are averaged over about 0.1 eV.", "A label such as Ti1 counts that element's sites, in the structure's order.", "Our list of phases has no other structure of this formula, so none was compared."], "structure": {"cell": {"a": 5.411, "b": 9.374, "c": 5.36, "beta": 109.66}, "sites": [["Hf", "4g", 0, 0.3335, 0], ["Zr", "2a", 0, 0, 0], ["Ti", "2d", 0, 0.5, 0.5], ["Ti", "4h", 0, 0.1664, 0.5], ["N", "4i", 0.2509, 0, 0.7389], ["N", "8j", 0.2443, 0.331, 0.7397]], "relaxed_in": "r²SCAN", "before_relaxation": {"source": "a calculated one from the Alexandria database", "space_group": "C2/m", "cell": {"a": 5.429, "b": 9.426, "c": 5.379, "beta": 109.58}, "sites": [["Hf", "4g", 0, 0.3336, 0], ["Zr", "2a", 0, 0, 0], ["Ti", "2d", 0, 0.5, 0.5], ["Ti", "4h", 0, 0.1658, 0.5], ["N", "4i", 0.2527, 0, 0.7387], ["N", "8j", 0.2432, 0.3301, 0.7395]]}}, "values": {"formation_energy_eV_per_atom": -1.889, "energy_above_hull_meV_per_atom": 59, "cohesive_energy_eV_per_atom": 6.99, "band_gap_eV": 0.0, "states_at_fermi_level_per_eV_per_atom": 0.38, "unenhanced_sommerfeld_coefficient_mJ_per_K2_per_mol_of_atoms": 0.9, "density_g_per_cm3": 8.77, "volume_Å3_per_atom": 10.67, "magnetic_order": "none", "formation_energy_with_spin_orbit_eV_per_atom": -1.887, "band_gap_with_spin_orbit_eV": 0.0, "states_at_fermi_level_with_spin_orbit_per_eV_per_atom": 0.38, "dimensions_of_bonding": 3, "is_polar": false, "nearest_neighbours_Å": {"Ti–N": 2.15, "Hf–N": 2.22, "Zr–N": 2.25}, "neighbours": {"Hf": "6 N at 2.22 Å, 6 Ti at 3.10 Å, 3 Hf (1 at 3.12 and 2 at 3.13 Å) and 3 Zr (2 at 3.12 and 1 at 3.13 Å) [HfN₆ octahedron]", "Zr": "6 N at 2.25 Å, 6 Ti at 3.10 Å and 6 Hf (4 at 3.12 and 2 at 3.13 Å) [ZrN₆ octahedron]", "Ti1": "6 N (2 at 2.15 and 4 at 2.18 Å), 4 Hf at 3.10 Å, 2 Zr at 3.10 Å and 6 Ti (4 at 3.12 and 2 at 3.13 Å) [TiN₆ octahedron, angles 87 to 93°]", "Ti2": "6 N (2 at 2.15 and 4 at 2.18 Å), 2 Zr at 3.10 Å, 4 Hf at 3.10 Å and 6 Ti (3 at 3.12 and 3 at 3.13 Å) [TiN₆ octahedron]", "N1": "3 Ti (1 at 2.15 and 2 at 2.18 Å), 2 Hf at 2.22 Å and 1 Zr at 2.25 Å", "N2": "3 Ti (1 at 2.15 and 2 at 2.18 Å), 2 Hf at 2.22 Å and 1 Zr at 2.25 Å"}, "lowest_mixture_of_other_formulas": [{"formula": "TiN", "space_group": "Fm-3m", "share_of_atoms": 0.5, "formation_energy_eV_per_atom": -1.943, "structure_is_from": "the Materials Project"}, {"formula": "HfZrN2", "space_group": "P6_3/mmc", "share_of_atoms": 0.333, "formation_energy_eV_per_atom": -1.97, "structure_is_from": "Alexandria"}, {"formula": "HfN", "space_group": "P6_3/mmc", "share_of_atoms": 0.167, "formation_energy_eV_per_atom": -1.918, "structure_is_from": "OQMD"}], "energy_above_that_mixture_meV_per_atom": 59}, "notes_on_the_results": {"notes": ["Through its 6 N, Hf shares edges with 3 Hf, 3 Zr and 6 Ti, and corners with 6 Ti. Through its 6 N, Zr shares edges with 6 Hf and 6 Ti, and corners with 6 Ti. Through its 6 N, each Ti shares edges with 4 Hf, 2 Zr and 6 Ti, and corners with 4 Hf and 2 Zr.", "The formation energy is relative to hcp Hf, ω-Zr (lower in r²SCAN than its usual form), ω-Ti (lower in r²SCAN than its usual form) and N₂ molecules.", "The HfN in the mixture lies 39 meV per atom below a measured form, which is in space group Fm-3m (COD 1539063).", "No lower state came from starting with parallel or opposed spins."]}, "run_times": {"relaxation_and_ground_state": ["The learned potential PET-MAD, first guess at the structure, which DFT may not use (12 atoms): 12 s on 4 vCPUs (AMD EPYC).", "r²SCAN single point, 4 runs (12 atoms): from 14 s to 18 s (both of those: 294 k-points, light settings) on 4 vCPUs (AMD EPYC), summing to 64 s.", "r²SCAN single point, 9 runs: from 10 s (12 atoms, 294 k-points, spin-polarised, light settings) to 27 s (24 atoms, 147 k-points, spin-polarised, light settings) on 16 vCPUs (AMD EPYC), summing to 2.3 min.", "r²SCAN relaxation (12 atoms, 288 k-points, 5 steps): 16 s on 16 vCPUs (AMD EPYC).", "r²SCAN single point with band energies (12 atoms, 360 k-points, bands at 476 k-points): 23 s on 16 vCPUs (AMD EPYC).", "r²SCAN single point with density of states (12 atoms, 135 k-points, 1,080-point k-mesh for the density of states): 12 s on 16 vCPUs (AMD EPYC).", "r²SCAN+SOC single point with density of states (12 atoms, 135 k-points, 1,080-point k-mesh for the density of states): 42 s on 16 vCPUs (AMD EPYC).", "Together these used 67 vCPU-minutes."]}}